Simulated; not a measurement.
{"material": "amorphous Hf₅₂La₃₉Mg₉ oxynitride with 35% N", "family": "amorphous high-κ oxides", "design": {"base": "Hf", "second": "Mg", "second_percent": 9, "third": "La", "third_percent": 39, "fourth": null, "fourth_percent": 0, "nitrogen": 35}, "nominal_atomic_percent": {"Hf": 21.14, "La": 15.86, "Mg": 3.66, "N": 20.77, "O": 38.57}, "method": "One cell of this glass, which learned potentials quenched from the melt and DFT then relaxed. One cell's values scatter about the glass's. Springs kept the hot anions from pairing. So fast a quench leaves more disorder than a real glass has, and the composition may really crystallise or unmix. VASP then calculated the cells in r²SCAN+rVV10 at one k-point, without spin. A cell counts as relaxed if no force is over 0.15 eV/Å. A learned potential proposes how the ions follow a strain or a field, and directions in which it slides are pinned. That can leave one cell's modulus a fifth too high. The moduli are Voigt's averages, an upper bound. Neighbours are counted within 1.32 times the cation's usual distance to its three nearest anions, and their means are over the cations. The mean bond length averages each kind of bond's median. The formation energy is from the elements' crystals and molecules, whose runs had their own cutoff and k-meshes, with no correction. The electrons' responses are plain r²SCAN's. The spectrum is of independent electrons on a finer mesh, with the empty bands raised by HSE06's shift. Tauc's line is fitted where α is 30,000 to 200,000 per cm, and no gap is given where it ends well below the cells' lowest transitions. The index is at 633 nm, from ε∞ in a finite field, with that spectrum's dispersion.", "check_against_measurements": {"summary": "Against measurements on dense films and bulk glasses of oxides and oxynitrides, this method's mean error, and its root-mean-square error in a change, were: density 1% low and 5% (45 cases); Young's modulus 18% low and 21% (29 cases); index 1% high and 3% (34 cases); dielectric constant κ 3% low and 37% (76 cases); Tauc gap 13% low and 23% (31 cases, and 1 with no value). Over amorphous materials of all sorts, they were 1% high and 2% for 50 bond lengths, and 1% high and 13% for 53 coordination numbers. No formation energy or thermal conductivity was compared.", "properties": {"density": {"bar": "met", "least_change_taken_as_resolved": "12%"}, "Young's modulus": {"bar": "missed, with an error in a change of 21% (23% among films), against a bar of 11% and 64% for predicting no change", "least_change_taken_as_resolved": "26%"}, "refractive index": {"bar": "missed, with an error in a change of 4.1% among films, against a bar of 3.5% and 19% for predicting no change", "least_change_taken_as_resolved": "7%"}, "dielectric constant κ": {"bar": "missed, with an error in a change of 37% (45% among films), against a bar of 15% and 90% for predicting no change", "least_change_taken_as_resolved": "57%"}, "Tauc gap": {"bar": "missed, with an error in a change of 23%, against a bar of 9% and 39% for predicting no change", "least_change_taken_as_resolved": "26%"}, "mean bond length": {"bar": "missed, with an error in a change of 2.7% among films, against a bar of 2% and 22% for predicting no change", "least_change_taken_as_resolved": "4%"}, "mean coordination number": {"bar": "missed, with an error in a change of 13% (15% among films), against a bar of 10% and 69% for predicting no change", "least_change_taken_as_resolved": "17%"}}}, "known_limit": "In the comparison with measurements, five of nine films with much La or Zr had a calculated κ of 1.6 to 1.8 times the measured one, though two of LaLuO₃ had a third too little. So a rise in κ that comes from adding either may not be real.", "atoms_in_the_cell": {"Hf": 21, "La": 16, "Mg": 3, "N": 20, "O": 39}, "density_g_per_cm3": 7.61, "youngs_modulus_gpa": 104.119, "mean_coordination": 5.625, "mean_bond_length_angstrom": 2.27, "formation_energy_ev_per_atom": -2.954, "bulk_modulus_gpa": 105.862, "shear_modulus_gpa": 38.964, "failures": [], "structure_from_the_learned_potential": {"cubic_cell_side_angstrom": 11.475, "positions_angstrom": {"Hf": [[9.528, 6.527, 3.078], [10.624, 0.578, 10.603], [7.293, 2.329, 10.735], [2.036, 10.22, 10.043], [1.288, 11.257, 4.843], [11.311, 6.41, 6.978], [4.837, 4.442, 0.697], [2.706, 10.54, 2.17], [0.865, 7.841, 3.983], [3.216, 5.478, 3.858], [2.909, 7.712, 1.073], [8.596, 7.825, 8.685], [1.657, 2.658, 10.311], [2.357, 8.342, 7.246], [9.65, 0.886, 5.204], [11.354, 4.176, 4.627], [3.938, 8.615, 4.568], [4.633, 3.674, 8.799], [11.08, 10.02, 7.726], [4.51, 0.908, 11.161], [6.742, 1.926, 6.114]], "La": [[7.553, 3.468, 3.026], [11.158, 1.381, 2.338], [4.238, 11.198, 7.723], [6.079, 5.519, 6.118], [6.094, 11.281, 2.761], [7.006, 9.373, 6.183], [9.191, 9.876, 3.003], [4.793, 7.113, 9.568], [8.154, 5.689, 11.348], [3.529, 2.288, 3.868], [1.249, 2.173, 7.03], [6.171, 7.633, 2.417], [0.642, 5.034, 1.232], [7.326, 10.173, 10.79], [9.791, 3.457, 8.283], [10.966, 8.598, 0.275]], "Mg": [[0.694, 6.166, 9.683], [8.259, 0.271, 8.044], [2.619, 5.031, 7.159]], "N": [[2.007, 6.769, 2.648], [0.264, 1.942, 0.217], [10.775, 8.175, 2.705], [9.037, 9.678, 7.938], [4.348, 4.257, 2.705], [1.824, 0.724, 3.169], [4.559, 6.583, 0.605], [4.071, 9.033, 2.316], [4.245, 9.034, 6.574], [10.156, 6.405, 8.641], [2.064, 9.566, 4.113], [11.472, 10.292, 9.775], [8.686, 0.923, 9.978], [6.387, 0.13, 7.111], [2.684, 3.296, 8.485], [6.753, 3.648, 0.771], [8.73, 1.863, 6.754], [1.922, 9.653, 0.535], [0.029, 4.353, 6.676], [1.584, 6.563, 7.953]], "O": [[7.464, 7.099, 7.137], [4.849, 6.749, 4.3], [2.686, 0.682, 10.054], [2.996, 8.62, 9.275], [10.13, 6.128, 1.032], [8.314, 10.862, 4.942], [10.154, 10.994, 0.869], [3.186, 4.224, 5.438], [1.794, 10.261, 7.757], [6.48, 0.745, 0.443], [9.923, 4.416, 3.241], [4.892, 10.705, 10.197], [5.458, 4.895, 10.151], [8.241, 7.835, 3.907], [4.104, 0.501, 1.652], [11.219, 0.119, 6.522], [5.878, 1.638, 4.253], [0.068, 1.908, 9.014], [6.708, 8.228, 9.526], [2.786, 0.828, 5.861], [5.678, 3.209, 7.177], [4.453, 5.529, 7.798], [11.322, 2.173, 4.815], [10.912, 11.064, 3.995], [5.573, 2.026, 9.732], [0.79, 4.436, 10.489], [2.446, 7.158, 5.355], [5.811, 9.46, 4.213], [8.353, 3.886, 9.959], [7.764, 5.862, 2.19], [1.269, 6.983, 11.375], [7.23, 9.602, 1.553], [11.004, 6.337, 4.753], [8.905, 1.519, 3.386], [0.258, 8.507, 6.47], [3.544, 2.994, 11.333], [8.913, 8.149, 10.746], [1.443, 4.145, 3.415], [7.319, 3.91, 5.209]]}}, "structure_relaxed_by_dft": {"cubic_cell_side_angstrom": 11.488, "positions_angstrom": {"Hf": [[9.5, 6.543, 3.072], [10.642, 0.572, 10.606], [7.312, 2.327, 10.744], [2.048, 10.223, 10.023], [1.286, 11.247, 4.823], [11.328, 6.423, 6.966], [4.814, 4.426, 0.713], [2.751, 10.533, 2.146], [0.855, 7.836, 4.006], [3.234, 5.49, 3.824], [2.882, 7.665, 1.06], [8.613, 7.821, 8.731], [1.678, 2.634, 10.324], [2.383, 8.347, 7.262], [9.639, 0.899, 5.185], [11.375, 4.189, 4.621], [3.933, 8.63, 4.558], [4.61, 3.656, 8.85], [11.071, 10.012, 7.71], [4.574, 0.853, 11.18], [6.755, 1.993, 6.135]], "La": [[7.516, 3.55, 3.045], [11.17, 1.42, 2.332], [4.255, 11.262, 7.707], [5.973, 5.553, 6.163], [6.281, 11.447, 2.814], [7.008, 9.38, 6.097], [9.245, 9.881, 2.989], [4.863, 7.095, 9.569], [7.98, 5.705, 11.338], [3.509, 2.293, 3.869], [1.208, 2.12, 7.036], [6.151, 7.709, 2.395], [0.528, 5.046, 1.225], [7.452, 10.222, 10.859], [9.803, 3.439, 8.318], [11.035, 8.626, 0.288]], "Mg": [[0.705, 6.141, 9.688], [8.253, 0.255, 8.027], [2.555, 4.977, 7.175]], "N": [[1.956, 6.727, 2.642], [0.278, 1.931, 0.216], [10.784, 8.166, 2.731], [9.011, 9.679, 7.855], [4.367, 4.228, 2.715], [1.827, 0.702, 3.151], [4.538, 6.553, 0.603], [4.008, 8.936, 2.321], [4.265, 9.049, 6.573], [10.118, 6.405, 8.6], [2.062, 9.563, 4.093], [0.015, 10.331, 9.756], [8.699, 0.918, 9.963], [6.378, 0.155, 7.071], [2.67, 3.216, 8.479], [6.743, 3.655, 0.769], [8.752, 1.87, 6.764], [1.945, 9.651, 0.511], [0.107, 4.364, 6.68], [1.581, 6.576, 7.962]], "O": [[7.187, 7.246, 7.334], [4.869, 6.764, 4.29], [2.756, 0.639, 10.086], [3.036, 8.624, 9.278], [10.046, 6.211, 0.998], [8.263, 10.933, 4.85], [10.156, 11.052, 0.871], [3.244, 4.271, 5.428], [1.79, 10.259, 7.752], [6.55, 0.772, 0.469], [9.978, 4.439, 3.179], [5.048, 10.682, 10.206], [5.456, 4.881, 10.184], [8.231, 7.87, 3.94], [4.185, 0.452, 1.676], [11.202, 0.097, 6.507], [5.873, 1.74, 4.28], [0.065, 1.88, 9.043], [6.984, 7.606, 10.073], [2.773, 0.822, 5.846], [5.693, 3.222, 7.245], [4.38, 5.501, 7.863], [11.285, 2.199, 4.818], [10.907, 11.105, 4.002], [5.597, 2.003, 9.751], [0.822, 4.417, 10.51], [2.457, 7.17, 5.338], [5.742, 9.585, 4.147], [8.34, 3.9, 9.949], [7.713, 5.889, 2.232], [1.244, 6.962, 11.375], [7.287, 9.643, 1.571], [10.988, 6.332, 4.764], [8.863, 1.581, 3.378], [0.272, 8.5, 6.447], [3.575, 2.959, 11.317], [9.161, 8.58, 10.58], [1.45, 4.109, 3.412], [7.316, 3.991, 5.276]]}}, "run_times": ["melt and quench on the learned potential PET-MAD-S 1.6 (with VASP's single points, to correct its pressure), 6 runs (98 to 103 atoms): 8,818 to 9,963 s each on 4 vCPUs (AMD EPYC).", "r²SCAN+rVV10 relaxation in VASP, 6 runs (98 to 103 atoms): 581 to 7,663 s each on 16 vCPUs (AMD EPYC, Intel Xeon).", "r²SCAN response to a field in VASP, 4 runs (98 to 103 atoms): 3,011 to 3,981 s each on 16 vCPUs (AMD EPYC).", "r²SCAN+rVV10 force constants in VASP, 4 runs (98 to 103 atoms): 699 to 2,504 s each on 16 vCPUs (AMD EPYC, Intel Xeon).", "r²SCAN+rVV10 elastic constants in VASP, 6 runs (98 to 103 atoms): 1,733 to 3,106 s each on 16 vCPUs (AMD EPYC, Intel Xeon).", "HSE06 levels in VASP, 4 runs (98 to 103 atoms): 375 to 647 s each on 16 vCPUs (AMD EPYC, Intel Xeon).", "r²SCAN optical spectrum in VASP, 4 runs (98 to 103 atoms): 1,042 to 1,491 s each on 16 vCPUs (AMD EPYC, Intel Xeon)."]}